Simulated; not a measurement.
{"material": "amorphous SiO₂/largely crystalline HfO₂ with an oxide layer of 50% Ac and 50% Ge", "family": "dipole layers between amorphous silica and largely crystalline hafnia", "design": {"dopant": "Ge", "codopant": "Ac", "share": 50}, "added_cations_1e14_per_cm2": {"Ac": 3.63, "Ge": 3.63}, "method": "Learned potentials made this structure. NEP89 quenched the two films, and PET-MAD relaxed them, and then, with every mass set to 25 u, melted the middle of the stack at 5000 K, held it at 3200 K for 4.5 ps, cooled it to 1400 K in 9 ps and then to 100 K, and relaxed it. r²SCAN at 500 eV (PAW, Γ point, dipole correction) then relaxed it for up to 12 steps, towards 0.12 eV/Å. Atoms tagged 0 stayed where the potentials put them, and those tagged 2 moved as one body. The undoped stacks' and crystalline oxides' values were calculated beforehand in the DFT code, with the same PAW files. A threshold shift is the vacuum step of a blank, which is the same stack with a layer of HfO₂, less this stack's.", "check_against_measurements": "This method missed its check: for six elements, differences between mean shifts were 0.32 V off, where 0.25 was allowed and predicting no change gives 0.44. That supports a large change's direction, and not its size. The other quantities are unchecked. No measured shift was compared for Ac. No measured shift was compared for Ge.", "limits": "There is no silicon channel, gate metal or fixed charge, and the layer was put at the interface by hand. The potentials have no explicit long-range electrostatics. PET-MAD's energies favour large dipoles more than r²SCAN's do, so it probably exaggerates differences between layers. The slab's free faces can set its gap. The melt's height is fixed by an assumed volume for each oxide, which the added thickness mostly repeats.", "note": "This is one small glass. Its step scatters from glass to glass by 0.6 to 1.2 V, depending on the layer, so only the mean of many is a prediction. A state's shares are as the DFT code divides it among the atoms, and another division would give other shares.", "zero_of_the_shifts": "The blank only adds HfO₂ to HfO₂, which should shift nothing, yet its vacuum step lies 0.26 ± 0.05 V from that of the stack with no layer, for an unknown cause. So the zero of these shifts is unsure by about that much, and those from the blank were mostly more negative than the measured ones.", "threshold_shift_of_all_cells_V": {"mean": -0.442, "standard_error": 0.082, "cells": 124, "mean_from_the_stack_with_no_layer": -0.177}, "r2SCAN": {"vacuum_step_hafnia_less_silica_eV": -1.535, "slab_gap_eV": 3.825, "highest_filled_state_shares": {"Si": 0.01, "O": 0.95, "Hf": 0.04, "Ac": 0.01, "Ge": 0.0}, "lowest_empty_state_shares": {"Si": 0.07, "O": 0.54, "Hf": 0.07, "Ac": 0.02, "Ge": 0.29}, "threshold_shift_V": -0.081, "largest_force_left_eV_per_angstrom": 0.101, "dopants": {"Ac": {"effective_coordination_number": 6.09, "oxygen_bond_angstrom": 2.556, "share_of_its_oxygens_on_Si": 0.21, "share_of_its_oxygens_on_Hf": 0.79}, "Ge": {"effective_coordination_number": 3.93, "oxygen_bond_angstrom": 1.754, "share_of_its_oxygens_on_Si": 0.47, "share_of_its_oxygens_on_Hf": 0.33}}, "Si_O_Si_bridges": 42, "oxygens_on_one_Si": 12, "O_O_bonds": 0}, "structure_from_the_learned_potentials": {"cell_angstrom": [10.5, 10.5, 29.0], "elements": "Si O Si O O O O O O Si O O O O Si Si O Si O Si O O O O Si O Si Si O O Si O O Si Si Si O O O Si O Si O O O Si Si Si Si O O O O O O O O O O O Si Si O O Si O O Si O O O O Hf O O O O O O O O O O O Hf Hf Hf O Hf O O O O O Hf Hf O O Hf O Hf O O O Hf O O O O Hf Hf O O Hf O O O O Hf Hf O O Hf Hf O O Hf O O Hf O O O Hf Hf O O O Hf O Hf O Hf O Ac O O Ac O O O O Ge O Ac Ge O O O Ge Ac O O O O Ge", "tags": "1110101011001010111000011000011000001001101011011110011011100010000111001111212221121112122211122121222212112221222121112112111221111221122122221111111111111111111111", "positions_angstrom": [[6.16, 9.964, 10.297], [0.189, 0.508, 10.166], [2.727, 8.483, 11.493], [9.895, 1.526, 5.945], [9.125, 2.692, 11.825], [2.95, 8.216, 5.223], [4.053, 8.424, 12.489], [3.954, 6.67, 8.647], [0.678, 1.23, 12.674], [0.302, 10.423, 11.722], [7.539, 0.433, 5.176], [5.524, 9.154, 5.148], [1.752, 7.162, 11.436], [8.316, 4.594, 7.588], [8.529, 8.434, 12.962], [4.426, 3.384, 8.47], [7.749, 7.413, 16.561], [7.233, 4.557, 8.753], [1.305, 2.737, 10.39], [0.412, 2.685, 6.488], [1.203, 8.597, 7.134], [1.874, 0.763, 8.112], [1.94, 2.366, 6.071], [7.42, 5.952, 9.608], [8.223, 6.118, 11.026], [10.326, 4.081, 5.923], [7.068, 9.426, 5.618], [8.041, 10.284, 8.217], [0.317, 2.795, 8.116], [5.625, 8.584, 9.658], [2.187, 5.087, 17.106], [9.375, 7.399, 7.168], [2.1, 6.208, 6.717], [9.219, 7.242, 5.551], [4.06, 9.236, 5.877], [2.875, 1.327, 6.922], [3.896, 1.583, 12.191], [3.12, 4.274, 8.142], [8.546, 5.795, 5.226], [7.699, 3.33, 11.384], [6.288, 10.007, 11.884], [1.636, 7.568, 5.944], [7.7, 4.868, 11.94], [5.764, 4.244, 8.117], [7.643, 3.363, 9.767], [4.991, 1.99, 11.076], [8.265, 1.59, 6.053], [4.242, 8.245, 8.89], [0.644, 6.772, 10.286], [4.451, 3.142, 10.076], [7.668, 10.17, 9.753], [0.289, 7.352, 5.018], [3.415, 0.221, 5.878], [9.854, 5.973, 10.866], [3.128, 8.8, 9.944], [9.588, 9.929, 7.882], [7.916, 7.539, 11.729], [5.248, 0.765, 10.002], [9.474, 9.631, 12.256], [7.849, 1.303, 7.632], [10.303, 8.498, 7.931], [2.657, 5.803, 8.192], [1.421, 5.868, 9.217], [7.112, 9.356, 7.25], [8.732, 4.411, 6.044], [4.313, 8.902, 7.428], [8.168, 8.371, 5.016], [0.915, 1.659, 9.175], [1.705, 9.636, 11.977], [0.054, 8.075, 9.489], [4.19, 2.051, 7.568], [7.878, 3.098, 5.552], [3.187, 1.317, 14.039], [9.711, 7.041, 18.664], [4.153, 5.677, 20.293], [9.355, 1.178, 15.665], [0.761, 4.301, 23.983], [5.489, 3.24, 19.144], [4.262, 4.302, 23.983], [0.762, 9.55, 23.983], [9.514, 1.892, 21.974], [4.296, 0.516, 20.274], [5.039, 7.616, 16.02], [7.762, 9.549, 23.982], [5.131, 3.144, 16.649], [5.943, 5.12, 19.478], [5.928, 8.634, 20.079], [4.264, 9.55, 23.983], [2.503, 6.879, 19.757], [6.013, 9.867, 22.163], [6.011, 1.894, 21.974], [9.514, 9.867, 22.162], [7.759, 5.37, 20.292], [7.664, 0.766, 20.422], [0.703, 0.55, 16.35], [2.512, 8.4, 23.554], [4.259, 7.11, 23.921], [6.185, 9.826, 18.528], [9.513, 3.15, 23.556], [7.756, 8.459, 20.532], [4.263, 5.735, 22.453], [7.765, 4.3, 23.984], [7.765, 7.108, 23.924], [4.264, 1.86, 23.93], [9.625, 8.445, 19.99], [2.512, 4.619, 22.165], [3.798, 8.486, 19.615], [1.526, 2.264, 15.115], [9.513, 4.614, 22.161], [6.013, 3.15, 23.556], [9.513, 8.399, 23.554], [5.076, 1.328, 17.433], [0.763, 7.108, 23.927], [4.264, 0.488, 22.458], [2.507, 7.146, 21.969], [7.879, 1.771, 18.158], [0.763, 1.859, 23.929], [6.939, 3.006, 15.86], [9.591, 5.095, 19.315], [8.733, 2.941, 16.566], [2.514, 1.897, 21.975], [9.812, 4.178, 15.245], [9.427, 1.393, 19.553], [2.513, 3.152, 23.558], [0.974, 5.641, 20.33], [9.4, 9.971, 18.797], [2.463, 10.066, 19.829], [6.014, 4.617, 22.165], [6.014, 7.143, 21.971], [6.058, 1.327, 19.303], [0.823, 4.682, 17.875], [0.108, 1.859, 17.83], [10.15, 3.271, 19.902], [7.764, 0.485, 22.456], [0.762, 5.737, 22.453], [2.204, 0.13, 17.986], [5.819, 5.104, 17.351], [7.763, 1.858, 23.925], [0.764, 0.487, 22.456], [1.228, 8.473, 20.012], [7.765, 5.734, 22.454], [9.516, 7.142, 21.971], [6.013, 8.4, 23.553], [2.514, 9.871, 22.166], [4.074, 9.632, 16.718], [1.054, 3.998, 12.944], [3.264, 3.932, 17.46], [8.022, 9.929, 16.593], [8.631, 4.62, 17.698], [2.342, 10.413, 15.255], [10.323, 9.259, 16.352], [0.846, 0.722, 20.352], [5.494, 9.282, 13.222], [9.415, 7.616, 13.992], [9.979, 6.767, 16.07], [0.374, 2.78, 11.878], [4.2, 2.626, 15.0], [6.012, 7.101, 18.764], [7.143, 8.847, 13.896], [6.188, 6.796, 16.965], [1.932, 3.027, 19.518], [4.824, 10.36, 14.41], [6.38, 2.488, 11.825], [2.587, 6.542, 17.745], [1.837, 5.182, 15.487], [0.916, 3.837, 14.694]]}, "structure_after_r2SCAN": {"cell_angstrom": [10.5, 10.5, 29.0], "elements": "Si O Si O O O O O O Si O O O O Si Si O Si O Si O O O O Si O Si Si O O Si O O Si Si Si O O O Si O Si O O O Si Si Si Si O O O O O O O O O O O Si Si O O Si O O Si O O O O Hf O O O O O O O O O O O Hf Hf Hf O Hf O O O O O Hf Hf O O Hf O Hf O O O Hf O O O O Hf Hf O O Hf O O O O Hf Hf O O Hf Hf O O Hf O O Hf O O O Hf Hf O O O Hf O Hf O Hf O Ac O O Ac O O O O Ge O Ac Ge O O O Ge Ac O O O O Ge", "tags": "1110101011001010111000011000011000001001101011011110011011100010000111001111212221121112122211122121222212112221222121112112111221111221122122221111111111111111111111", "positions_angstrom": [[6.15, 9.961, 10.266], [0.155, 0.483, 10.126], [2.681, 8.425, 11.448], [9.895, 1.526, 5.945], [9.073, 2.598, 11.784], [2.95, 8.216, 5.223], [4.013, 8.319, 12.412], [3.954, 6.67, 8.647], [0.66, 1.174, 12.614], [0.259, 10.368, 11.671], [7.539, 0.433, 5.176], [5.524, 9.154, 5.148], [1.71, 7.111, 11.408], [8.316, 4.594, 7.588], [8.476, 8.371, 12.871], [4.426, 3.384, 8.47], [7.59, 7.204, 16.427], [7.228, 4.53, 8.746], [1.296, 2.695, 10.368], [0.412, 2.685, 6.488], [1.203, 8.597, 7.134], [1.874, 0.763, 8.112], [1.94, 2.366, 6.071], [7.38, 5.92, 9.59], [8.19, 6.074, 10.996], [10.326, 4.081, 5.923], [7.068, 9.426, 5.618], [8.041, 10.284, 8.217], [0.317, 2.795, 8.116], [5.607, 8.574, 9.653], [2.043, 4.956, 16.956], [9.375, 7.399, 7.168], [2.1, 6.208, 6.717], [9.219, 7.242, 5.551], [4.06, 9.236, 5.877], [2.875, 1.327, 6.922], [3.833, 1.466, 12.08], [3.12, 4.274, 8.142], [8.546, 5.795, 5.226], [7.66, 3.282, 11.369], [6.204, 10.023, 11.853], [1.636, 7.568, 5.944], [7.688, 4.823, 11.921], [5.764, 4.244, 8.117], [7.625, 3.332, 9.752], [4.96, 1.943, 11.037], [8.265, 1.59, 6.053], [4.229, 8.242, 8.886], [0.607, 6.734, 10.26], [4.436, 3.131, 10.068], [7.671, 10.145, 9.751], [0.289, 7.352, 5.018], [3.415, 0.221, 5.878], [9.819, 5.932, 10.828], [3.082, 8.782, 9.907], [9.588, 9.929, 7.882], [7.854, 7.523, 11.615], [5.272, 0.767, 9.918], [9.426, 9.593, 12.204], [7.849, 1.303, 7.632], [10.303, 8.498, 7.931], [2.657, 5.803, 8.192], [1.397, 5.85, 9.186], [7.112, 9.356, 7.25], [8.732, 4.411, 6.044], [4.313, 8.902, 7.428], [8.168, 8.371, 5.016], [0.901, 1.638, 9.157], [1.663, 9.584, 11.933], [0.038, 8.06, 9.484], [4.19, 2.051, 7.568], [7.878, 3.098, 5.552], [3.008, 1.177, 13.892], [9.482, 6.831, 18.541], [3.912, 5.46, 20.108], [9.191, 0.996, 15.473], [0.521, 4.101, 23.804], [5.289, 3.03, 18.924], [4.023, 4.101, 23.804], [0.522, 9.35, 23.805], [9.274, 1.692, 21.795], [4.063, 0.335, 20.091], [4.929, 7.432, 15.791], [7.523, 9.349, 23.804], [4.965, 2.955, 16.449], [5.706, 4.909, 19.293], [5.71, 8.423, 19.891], [4.024, 9.35, 23.804], [2.264, 6.678, 19.589], [5.773, 9.667, 21.985], [5.771, 1.694, 21.795], [9.274, 9.667, 21.984], [7.516, 5.137, 20.119], [7.422, 0.595, 20.241], [0.519, 0.359, 16.192], [2.272, 8.199, 23.375], [4.019, 6.91, 23.742], [5.958, 9.602, 18.342], [9.274, 2.95, 23.377], [7.527, 8.276, 20.414], [4.023, 5.535, 22.274], [7.525, 4.1, 23.805], [7.525, 6.908, 23.745], [4.024, 1.66, 23.752], [9.391, 8.262, 19.819], [2.272, 4.419, 21.986], [3.569, 8.283, 19.478], [1.381, 2.136, 15.028], [9.274, 4.414, 21.982], [5.773, 2.95, 23.378], [9.274, 8.199, 23.376], [4.902, 1.117, 17.19], [0.523, 6.908, 23.749], [4.024, 0.288, 22.279], [2.267, 6.945, 21.791], [7.664, 1.563, 17.943], [0.524, 1.659, 23.75], [6.765, 2.835, 15.654], [9.362, 4.878, 19.162], [8.552, 2.742, 16.357], [2.275, 1.697, 21.797], [9.667, 3.99, 15.09], [9.193, 1.201, 19.354], [2.273, 2.952, 23.379], [0.752, 5.437, 20.169], [9.162, 9.777, 18.638], [2.231, 9.862, 19.667], [5.774, 4.417, 21.987], [5.774, 6.943, 21.793], [5.843, 1.112, 19.066], [0.674, 4.534, 17.715], [-0.104, 1.682, 17.666], [9.937, 3.065, 19.736], [7.524, 0.285, 22.277], [0.522, 5.537, 22.275], [2.003, -0.025, 17.841], [5.649, 4.903, 17.164], [7.523, 1.658, 23.747], [0.524, 0.287, 22.278], [0.994, 8.27, 19.856], [7.525, 5.534, 22.275], [9.276, 6.942, 21.793], [5.773, 8.2, 23.375], [2.274, 9.671, 21.988], [3.846, 9.382, 16.558], [0.992, 3.936, 12.864], [3.114, 3.799, 17.299], [7.805, 9.739, 16.381], [8.47, 4.405, 17.521], [2.152, 10.259, 15.073], [10.158, 9.085, 16.232], [0.605, 0.506, 20.184], [5.416, 9.211, 13.145], [9.348, 7.496, 13.847], [9.845, 6.569, 15.962], [0.315, 2.724, 11.816], [4.001, 2.525, 14.814], [5.8, 6.888, 18.59], [7.07, 8.764, 13.786], [6.027, 6.589, 16.781], [1.74, 2.807, 19.285], [4.682, 10.262, 14.308], [6.334, 2.453, 11.806], [2.395, 6.436, 17.564], [1.697, 5.072, 15.347], [0.799, 3.708, 14.6]]}, "run_times": ["melt and quench of 2 cells with the learned potential PET-MAD, 64 runs (166 atoms): 2,563 to 6,130 s each on 4 vCPUs (AMD EPYC, Intel Xeon).", "r²SCAN relaxation, 128 runs (166 atoms): 280 to 3,673 s each on 16 vCPUs (AMD EPYC, Intel Xeon).", "HSE06 single point, 4 runs (166 atoms): 729 to 1,142 s each on 16 vCPUs (AMD EPYC)."]}